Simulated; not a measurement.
{"formula": "Sr3P4", "space_group": "Fdd2", "property": "point defect", "of": {"defect": "Si on P's site", "site": ["P", "16b", 0.0808, 0.4988, 1.002]}, "method": {"name": "r²SCAN+rVV10 supercell at one k-point, searched from several starting structures in PBEsol, corrected for its size, and set against HSE06's band edges", "program": "VASP 6.6.1, with our DFT code for the band edges and the permittivity, and pydefect 0.10.1 for the correction", "known_error": "Twenty-four acceptors' levels were 0.26 eV from measured ones on average, and mostly too deep; formation energies were 0.5 eV off for Schottky and Frenkel pairs, nearly all in halides, and a like calculation of neutral oxygen vacancies was 0.8 eV off."}, "notes": ["Only the nearest neighbours are listed, so longer bonds may be left out."], "caution": "The crystal's structure or ground state is in some doubt; see the notes after the results.", "structure": {"cell": {"a": 14.26, "b": 17.33, "c": 5.833}, "sites": [["Sr", "8a", 0, 0, 0], ["Sr", "16b", 0.0022, 0.1684, 0.5048], ["P", "16b", 0.0808, 0.4988, 1.002], ["P", "16b", 0.0915, 0.1726, 0.9948]], "relaxed_in": "r²SCAN+rVV10", "starting_structure": "a measured one from the Crystallography Open Database"}, "values": {"host_band_gap_eV": 1.5, "stable_charges": [1, 0, -1], "transition_levels": [{"charges": "+1/0", "above_valence_band_eV": 0.4, "below_conduction_band_eV": 1.09}, {"charges": "0/-1", "above_valence_band_eV": 0.86, "below_conduction_band_eV": 0.63}], "formation_energy_with_fermi_level_at_valence_band_top_eV": {"+1": 1.23, "0": 1.63, "-1": 2.49}, "formation_energy_with_fermi_level_in_mid_gap_eV": 1.63, "growth_for_these_energies": {"favours_the_defect": "most", "chemical_potentials_from_elements_at_0_K_eV": {"Si": -0.65, "P": -0.29}, "in_equilibrium_with": ["solid SrP₃ from the Materials Project", "solid Sr₄SiP₄ from the Materials Project"]}, "unpaired_electrons": {"+1": 0, "0": 1, "-1": 0}, "capture_of_a_carrier": {"charge_before": -1, "captures": "hole", "zero_phonon_line_eV": 0.86, "relaxation_energy_eV": 0.26, "mean_phonon_energy_meV": 30, "huang_rhys_factor": 8.6, "classical_barrier_to_nonradiative_capture_eV": 0.35, "emission_peak_if_radiative_eV": 0.61, "emission_width_at_300_K_eV": 0.29}}, "ground_state": {"method": "r²SCAN+rVV10", "program": "our DFT code", "energy_above_hull_meV_per_atom": 0, "magnetic_order": "none"}, "notes_on_the_results": {"notes": ["Charges from +1 to −1 were calculated, in a supercell of 56 atoms whose images lie 11.7 Å apart. There, at one mean-value k-point, away from Γ, VASP relaxed eight defect structures with PBEsol, and then, with r²SCAN+rVV10, the best at each charge that the defect held. A relaxation stops, often at its first step in the second functional, once it is predicted to gain under 4 meV more in the first or 8 meV in the second, and that gain is counted. One that runs out of steps may have up to 50 meV left. The size correction (after Kumagai and Oba) uses a static permittivity of 12.3 to 16.3 by axis. Of two sites it is on the one that is lowest at a charge of −1, by 0.79 eV in PBEsol. Its other charges were started only there, and on another site its levels may differ.", "Aligned by the mean electrostatic potential, HSE06's valence-band top lies 0.24 eV below r²SCAN+rVV10's, and its conduction-band bottom 0.18 eV above r²SCAN+rVV10's, whose gap is 1.07 eV with the supercell's settings. Unless it is said below, a deep level stays put while those edges move, so its depth changes by that edge's shift.", "At a charge of −1, it has 2 P at 2.31 Å, where P had 2 P at 2.23 to 2.30 Å. At a charge of 0, with one unpaired electron and 48% of the atoms' spin on one Si and one P, it has 2 P at 2.23 to 2.30 Å, where P had 2 P at 2.23 to 2.30 Å. At a charge of +1, it has 2 P at 2.16 to 2.24 Å, where P had 2 P at 2.23 to 2.30 Å, and lies 0.3 Å off the site.", "At a charge of −1 the defect can capture a hole from the valence-band top, which frees 0.86 eV. The atoms then move, by 1.9 amu^½ Å in mass-weighted distance, and give 0.26 eV to phonons, so the emission peaks at 0.61 eV. Of that relaxation, 0.09 eV is the correction for the cell's size, mostly for the ions' polarisation beyond it. The motion and its forces are only those within the cell. By the forces that set off that motion, the phonons' mean energy is 30 meV, and so the Huang–Rhys factor is 8.6. That makes the band 0.21 eV wide at half its height in the cold, and 0.29 eV at 300 K. The two states' parabolas cross 0.35 eV up, which is the classical barrier to capture without light. Any error in HSE06's gap passes into these energies. Stiff modes rule the phonons' mean energy, so the Huang–Rhys factor is a lower bound. In our tests in GaN, this method's emission peaks were 0.15 to 0.9 eV too low.", "The remaining notes are on the crystal's structure and ground state.", "At its size, the gap in r²SCAN+rVV10 is typically 20 to 40% too narrow, by our tests, and can be under half the real one."]}, "run_times": {"this_property": ["Our DFT code, r²SCAN single point, 2 runs (14 atoms): 14 s (24 k-points) and 38 s (160 k-points) on 4 vCPUs (AMD EPYC).", "Our DFT code, r²SCAN single point with band energies (14 atoms, 24 k-points, bands at 45 k-points): 9 s on 16 vCPUs (AMD EPYC).", "Our DFT code, r²SCAN single point with band energies, 3 runs (14 atoms): from 17 s (24 k-points, bands at 15 k-points) to 23 s (24 k-points, bands at 26 k-points) on 4 vCPUs (AMD EPYC), summing to 60 s.", "Our DFT code, HSE06 single point with band energies (14 atoms, 75 k-points, bands at 4 k-points): 4.7 min on 16 vCPUs (AMD EPYC).", "Our DFT code, r²SCAN DFPT Γ-point phonons, permittivity and Born charges with their ground state (14 atoms, 81 k-points, further k-points of its own for the field's response): 76 s on 16 vCPUs (AMD EPYC).", "pydefect, finite-size charge corrections, 21 runs: 2 to 3 s each on 4 vCPUs (AMD EPYC), summing to 48 s.", "Its runs, timed or not, include those on the perfect crystal, and any on an element, but not those behind its hull of competing phases."]}}